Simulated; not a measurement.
{"formula": "Ca2Mg4Zn", "space_group": "R-3m", "property": "optical response and colour of a metal", "method": {"name": "r²SCAN", "program": "dft", "known_error": "In our tests on 21 metals, its reflectance near 633 nm missed the measured one by 4 percentage points in the median, but by 19 to 28 in copper, TiN and AuAl₂, and in an earlier test by 38 in VN."}, "notes": ["The spectrum is that of independent particles, without local fields or spin–orbit coupling. The free electrons' damping isn't calculated, but taken as 0.1 eV. The transitions between bands are smeared by 0.1 eV, and their lifetimes, which would smooth peaks and dips, are left out.", "A reflectance is a flat surface's at normal incidence, and the colour is that of its mirror reflection in daylight. They and ε are means over polarisations. The film is free-standing and has that mean ε, and the sunlight is AM1.5G. The sphere is far smaller than the wavelength, and a value for a range is a mean over photon energy.", "The lowest plasmon is taken as the first energy at which ε₁ rises through zero with an ε₂ under 2, or under 5 if that zero is sharp. The strongest peak of energy loss can lie far higher. Over 8 eV ε₁ often grazes zero, so the plasmon can be many eV wide, and another zero could have counted. Its energy hasn't been tested against measurement."], "structure": {"cell": {"a": 5.25, "c": 22.278}, "sites": [["Ca", "6c", 0, 0, 0.2864], ["Mg", "6c", 0, 0, 0.1319], ["Mg", "6c", 0, 0, 0.4356], ["Zn", "3a", 0, 0, 0]], "relaxed_in": "r²SCAN", "starting_structure": "a calculated one from the Alexandria database"}, "values": {"unscreened_plasma_energy_of_free_electrons_eV": 4.72, "least_unscreened_plasma_energy_over_polarisations_eV": 4.41, "polarisation_of_plasmon_and_onset": "along c", "lowest_plasmon_eV": 10.71, "interband_onset_eV": null, "reflectance_percent": {"450 nm": 76, "550 nm": 73, "633 nm": 78, "650 nm": 78}, "permittivity_at_633_nm": {"ε1": -18, "ε2": 12}, "interband_ε2": {"0.5 eV": 89, "0.75 eV": 64, "1 eV": 47, "1.25 eV": 42, "1.5 eV": 25, "2 eV": 11, "3 eV": 4.9, "5 eV": 1.9}, "plasmonic_quality_−ε1/ε2_at_633_nm": 1.5, "colour_CIELAB": {"L*": 89, "a*": 2, "b*": -1, "C*": 3}, "sunlight_absorbed_by_an_opaque_piece_percent": 23, "daylight_through_a_10_nm_film_percent": 31, "width_of_hyperbolic_range_eV": 0.0, "absorption_of_a_small_sphere_in_water_um2_per_um3": {"400 to 700 nm": 16, "700 to 1350 nm": 2.8}, "mean_interband_ε2_from_800_to_2500_nm": 52}, "ground_state": {"method": "r²SCAN", "program": "dft", "energy_above_hull_meV_per_atom": 98, "magnetic_order": "none"}, "notes_on_the_results": {"notes": ["The free electrons' plasma energy is 4.72 eV (4.4 across c and 5.3 along c). The plasmon is given for light polarised along c, where the crystal conducts best. With the transitions between bands, the lowest plasmon lies at 10.71 eV, where that polarisation's ε₁ rises through zero and ε₂, with the free electrons' part, is 0.21.", "For light polarised along c, the ε₂ of the transitions between bands is already over 1 at 0.3 eV, the lowest energy that is looked at, so no onset is given. A clear window, in which it stays under 1 just above the plasmon, is looked for only where the plasmon lies under 5 eV.", "At 633 nm, by axis, ε is −14 + 11i across c and −25 + 13i along c. Depending on the polarisation, it reflects 74% across c and 85% along c, a contrast of 10 points by the unrounded values.", "Between 0.5 and 5 eV, a small sphere of it in water absorbs with its most prominent peak at 4.73 eV, where its cross-section for each volume is 249 μm² per μm³ and ε is −2.8 + 1.7i for the polarisation that absorbs most. The sphere's plasmon needs ε₁ near −3.5 and a small ε₂."]}, "run_times": {"this_property": ["r²SCAN single point with independent-particle optics (7 atoms, 338 k-points, 169-point k-mesh for the optics, 97 bands, k·p interpolation between the k-points): 59 s on 4 vCPUs (Intel Xeon)."]}}